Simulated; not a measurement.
{"formula": "Mn3Pd3Au2", "space_group": "Pmmm", "property": "orbital make-up of the electronic states", "method": {"name": "r²SCAN, with Löwdin's projections of the states", "program": "our DFT code", "known_error": "In our tests on 61 crystals, our DFT code and VASP agreed within 0.05 eV on a centre and 1 point on a share nine times in ten, but another choice of orbitals often changes a share by 10 to 60% of itself, and typically moves a centre by 0.1 eV, or by 0.3 for an early metal's d and 0.7 for a metal's p."}, "notes": ["Our DFT code projects the states on free atoms' orbitals, made orthogonal by Löwdin's method, and our own script averages over energy, so counts and shares are approximate.", "A shell's centre is the mean energy of the middle 80% of its filled states, over all its element's atoms, and its marks are the means around their 10% and 90% points. Its count includes its share of the bonds, so a formally empty shell has one too.", "Energies are from the Fermi level, and states are counted down to −12 eV. A shell may have gaps between its marks, so its centre is a mean and needn't be a level. Weight in a distant band can pull a mark far out, and the centre too.", "Densities of states are of both spins, and are converged to about 5%, except beside narrow peaks and in dips. Those at the Fermi level are averaged over about 0.1 eV, so beside a steep edge they take in its tail.", "These states are calculated without spin–orbit coupling, which would split Au 5d.", "The remaining notes are on the crystal's structure and ground state.", "r²SCAN can give a metal moments that are too large, or that the real one lacks, and can choose the wrong order.", "r²SCAN's large moments on Mn made several metals' volumes over 5% too large in our tests."], "caution": "Some of these results are doubtful; see the notes after them.", "structure": {"cell": {"a": 3.892, "b": 4.065, "c": 7.831}, "sites": [["Mn", "1a", 0, 0, 0], ["Mn", "2r", 0, 0.5, 0.2617], ["Pd", "1c", 0, 0, 0.5], ["Pd", "1f", 0.5, 0.5, 0], ["Pd", "1h", 0.5, 0.5, 0.5], ["Au", "2s", 0.5, 0, 0.2465]], "relaxed_in": "r²SCAN", "starting_structure": "a calculated one from the Alexandria database"}, "values": {"filled_shells": {"Mn 3d": {"electrons_per_atom": 5.4, "centre_eV": -3.77, "lower_mark_eV": -5.7, "upper_mark_eV": -2.0}, "Pd 4d": {"electrons_per_atom": 9.4, "centre_eV": -3.2, "lower_mark_eV": -5.6, "upper_mark_eV": -1.6}, "Au 5d": {"electrons_per_atom": 9.7, "centre_eV": -5.32, "lower_mark_eV": -6.4, "upper_mark_eV": -2.8}}, "states_at_the_fermi_level_per_eV_per_atom": 0.21, "mean_states_per_eV_per_atom_in_ranges_from_the_fermi_level": {"−1.5 to 0 eV": 0.4, "−0.3 to 0 eV": 0.18, "0 to 0.3 eV": 0.28, "0 to 1.5 eV": 0.83}, "shares_at_the_fermi_level_percent": {"Mn 3d": 22, "Pd 4d": 17, "Au 5d": 5, "the rest": 56}, "states_at_the_fermi_level_per_eV_per_atom_of_its_element": {"Mn 3d": 0.12, "Pd 4d": 0.092, "Au 5d": 0.041}}, "ground_state": {"method": "r²SCAN", "program": "our DFT code", "energy_above_hull_meV_per_atom": 21, "magnetic_order": "ferrimagnetic"}, "notes_on_the_results": {"notes": ["Within 1.5 eV of the Fermi level the density of states, per eV and atom and averaged over about 0.1 eV, is highest (1.61) at +1.30 eV. Within 1.5 eV of the Fermi level it is lowest (0.17) at −0.25 eV.", "The rest of the states lies in shells that aren't named, such as most elements' outer s, or in no orbital, as between the atoms. At the Fermi level it is so large that the named shells are a poor description. Most metals' empty p shells aren't projected on, so their neighbours' counts and shares take in part of that weight."]}, "run_times": {"this_property": ["Our DFT code, r²SCAN single point with density of states (8 atoms, 405 k-points, 2,448-point k-mesh for the density of states, spin-polarised): 32 s on 16 vCPUs (AMD EPYC)."]}}